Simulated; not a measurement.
{"formula": "La3RuSb", "space_group": "Pnma", "property": "Bader charges", "method": {"name": "r²SCAN+rVV10, with Bader's analysis of the density", "program": "our DFT code", "known_error": "In our tests on over 100 crystals, our DFT code's and VASP's mean charges of an element differed by 0.01 e in the median, and by about 0.3 e at most, in perchlorates, where our DFT code's match a calculation with all the electrons."}, "notes": ["Sites are numbered by element in the order of the structure's list, and are given only where an element's atoms differ by 0.05 e or more.", "A Bader charge is not an oxidation state: in a salt it's usually smaller, and in an alloy it also counts how the atoms share the space.", "Our own script averages the atoms' charges, and gives any maximum of the density on a bond between two like atoms of a non-metal or metalloid to those atoms.", "Electrons between the atoms, as in an electride, count as an atom's unless the density has a maximum there.", "The values leave out spin–orbit coupling."], "structure": {"cell": {"a": 8.419, "b": 4.629, "c": 15.37}, "sites": [["La", "4c", 0.0291, 0.25, 0.107], ["La", "4c", 0.1472, 0.25, 0.5063], ["La", "4c", 0.3015, 0.25, 0.7893], ["Ru", "4c", 0.1668, 0.25, 0.9316], ["Sb", "4c", 0.4156, 0.25, 0.1752]], "relaxed_in": "r²SCAN+rVV10", "starting_structure": "a calculated one from the Alexandria database"}, "values": {"mean_charges_e": {"La": 1.18, "Ru": -1.84, "Sb": -1.69}, "charges_of_unlike_sites_e": {"La1": 1.16, "La2": 1.16, "La3": 1.21}, "mean_basin_volumes_Å3": {"La": 25.5, "Ru": 31.2, "Sb": 42.0}}, "ground_state": {"method": "r²SCAN+rVV10", "program": "our DFT code", "energy_above_hull_meV_per_atom": 0, "magnetic_order": "none"}, "run_times": {"this_property": ["Our DFT code, r²SCAN+rVV10 single point with Bader charges (20 atoms, 162 k-points): 37 s on 16 vCPUs (AMD EPYC)."]}}